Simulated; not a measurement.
{"formula": "LiY4AgO8", "space_group": "Cmmm", "property": "relaxed structure and formation energy", "method": {"name": "r²SCAN", "program": "dft", "known_error": "On oxides and halides in our tests, it missed measured formation enthalpies by 0.07 eV per atom and volumes by 1% on average. Its competing phases and elements may have used any of our builds. Put on one zero, their energies agreed within 0.13 meV per atom in nine of ten, but about one magnetic run in fifty ended in another state."}, "notes": ["A learned potential took the relaxation's first steps, and DFT finished it. No distortion of lower symmetry was looked for, except any that an order of spins or orbitals brings, so the crystal may be unstable against one.", "The hull is built from a list of measured and predicted phases of these elements, in the same method. Most of those were relaxed by a learned potential and then loosely by DFT, which in a few left the potential's cell as it was.", "In our tests the cohesive energies of 22 transition metals missed by 0.4 eV per atom on average, and a compound carries its elements' errors in proportion.", "A label such as Y1 counts that element's sites, in the structure's order.", "The formation energy is relative to bcc Li, fcc Ag, hcp Y (ferromagnetic in r²SCAN, unlike the real metal; the moments lower that metal by about 40 meV per Y atom) and O₂ molecules.", "Our list of phases has no other structure of this formula, so none was compared.", "In our tests on oxides and fluorides of Cu or Ag that is beyond divalent, the gap in r²SCAN was typically 45 to 65% narrower than HSE06's, which may itself be too wide."], "values": {"formation_energy_eV_per_atom": -2.979, "energy_above_hull_meV_per_atom": 51, "cohesive_energy_eV_per_atom": 6.1, "band_gap_eV": 1.53, "gap_is_direct": false, "least_direct_gap_eV": 1.64, "density_g_per_cm3": 5.67, "volume_Å3_per_atom": 12.51, "magnetic_order": "none", "dimensions_of_bonding": 3, "is_polar": false, "nearest_neighbours_Å": {"Li–O": 1.93, "Ag–O": 1.97, "Y–O": 2.25}, "neighbours": {"Li": "4 O at 1.93 Å [LiO₄ square]", "Ag": "4 O at 1.97 Å [AgO₄ square]", "Y1": "8 O (4 at 2.25 and 4 at 2.62 Å) [YO₈ cube]", "Y2": "8 O (4 at 2.25 and 4 at 2.62 Å) [YO₈ cube]", "O1": "4 Y at 2.25 Å", "O2": "1 Li at 1.93 Å, 1 Ag at 1.97 Å and 4 Y at 2.62 Å"}, "shortest_distances_of_other_pairs_Å": {"Li–Y": 3.26, "Ag–Y": 3.26, "Y–Y": 3.5, "Li–Ag": 3.89}, "lowest_mixture_of_other_formulas": [{"formula": "Y3AgO6", "space_group": "P-1", "share_of_atoms": 0.476, "formation_energy_eV_per_atom": -2.956, "structure_is_by_analogy": true}, {"formula": "Y2O3", "space_group": "Ia-3", "share_of_atoms": 0.357, "formation_energy_eV_per_atom": -3.871, "structure_is_from": "the Materials Project"}, {"formula": "Li3AgO3", "space_group": "P4_2/mnm", "share_of_atoms": 0.167, "formation_energy_eV_per_atom": -1.434, "structure_is_by_analogy": true}], "energy_above_that_mixture_meV_per_atom": 51}, "structure": {"cell": {"a": 5.505, "b": 11.557, "c": 5.505}, "sites": [["Li", "2a", 0, 0, 0], ["Ag", "2c", 0.5, 0, 0.5], ["Y", "4i", 0, 0.3484, 0], ["Y", "4j", 0, 0.1515, 0.5], ["O", "8m", 0.25, 0.25, 0.2501], ["O", "8o", 0.2475, 0, 0.2475]], "relaxed_in": "r²SCAN", "before_relaxation": {"source": "a guess, made by putting other elements into a structure that a learned potential had relaxed, and scaling its cell", "space_group": "Cmmm", "cell": {"a": 5.477, "b": 11.851, "c": 5.478}, "sites": [["Li", "2a", 0, 0, 0], ["Ag", "2c", 0.5, 0, 0.5], ["Y", "4i", 0, 0.3504, 0], ["Y", "4j", 0, 0.1498, 0.5], ["O", "8m", 0.25, 0.25, 0.2493], ["O", "8o", 0.2517, 0, 0.2524]]}}, "notes_on_the_results": {"notes": ["Through its 4 O, Li shares edges with 8 Y, and corners with 4 Ag. Through its 4 O, Ag shares edges with 8 Y, and corners with 4 Li. Through its 8 O, each Y shares a face with 1 Y, edges with 2 Li, 2 Ag and 8 Y, and corners with 4 Y.", "No moments survive from a start with parallel spins.", "The band gap is indirect, from Γ to the zone-boundary point k = (0.5, 0.5, 0.5). The least direct gap lies at a point near k = (0.54, 0, 0.49). Here k is in the reciprocal axes of the conventional cell."]}, "run_times": {"relaxation_and_ground_state": ["The learned potential PET-MAD, first guess at the structure, which DFT may not use (14 atoms): 17 s on 4 vCPUs (AMD EPYC).", "r²SCAN single point, 2 runs (14 atoms): 19 s (48 k-points, spin-polarised) and 22 s (300 k-points) on 4 vCPUs (Intel Xeon).", "r²SCAN relaxation (14 atoms, 48 k-points, 6 steps): 22 s on 4 vCPUs (Intel Xeon).", "r²SCAN single point with band energies, 3 runs (14 atoms, 48 k-points): from 15 s (bands at 28 k-points) to 21 s (bands at 63 k-points) on 4 vCPUs (Intel Xeon), summing to 51 s.", "Together these used 8.7 vCPU-minutes."]}}